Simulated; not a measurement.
{"formula": "NiPt5", "space_group": "C2/m", "property": "Bader charges", "method": {"name": "r²SCAN, with Bader's analysis of the density", "program": "our DFT code", "known_error": "In our tests on over 100 crystals, our DFT code's and VASP's mean charges of an element differed by 0.01 e in the median, and by about 0.3 e at most, in perchlorates, where our DFT code's match a calculation with all the electrons."}, "notes": ["A Bader charge is not an oxidation state: in a salt it's usually smaller, and in an alloy it also counts how the atoms share the space.", "Our own script averages the atoms' charges, and gives any maximum of the density on a bond between two like atoms of a non-metal or metalloid to those atoms.", "Electrons between the atoms, as in an electride, count as an atom's unless the density has a maximum there.", "The values leave out spin–orbit coupling.", "The remaining notes are on the crystal's structure and ground state.", "r²SCAN can give a metal moments that are too large, or that the real one lacks, and can choose the wrong order."], "caution": "The crystal's structure or ground state is in some doubt; see the notes after the results.", "values": {"mean_charges_e": {"Ni": 0.58, "Pt": -0.12}, "mean_basin_volumes_Å3": {"Ni": 10.1, "Pt": 15.7}}, "structure": {"cell": {"a": 4.778, "b": 8.291, "c": 4.737, "beta": 109.5}, "sites": [["Ni", "2a", 0, 0, 0], ["Pt", "2d", 0, 0.5, 0.5], ["Pt", "4g", 0, 0.334, 0], ["Pt", "4h", 0, 0.1634, 0.5]], "relaxed_in": "r²SCAN", "starting_structure": "a calculated one from the Alexandria database"}, "ground_state": {"method": "r²SCAN", "program": "our DFT code", "energy_above_hull_meV_per_atom": 21, "magnetic_order": "ferromagnetic"}, "notes_on_the_results": {"notes": ["The remaining notes are on the crystal's structure and ground state.", "Another structure of this formula, one from Alexandria in space group Cmmm, lies 21 meV per atom below the crystal."]}, "run_times": {"this_property": ["Our DFT code, r²SCAN single point with Bader charges (6 atoms, 972 k-points, spin-polarised): 3.7 min on 16 vCPUs (AMD EPYC)."]}}